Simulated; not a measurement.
{"subject": "Segregation of C as an interstitial to the coincidence interface of Al-terminated θ-CuAl2(001) with TiN(001)", "series": ["Guests as interstitials at the coincidence interface of Al-terminated θ-CuAl2(001) with TiN(001), in which the guest changes", "C as an interstitial at the interfaces of CuAl2 (θ phase), in which the other material or the faces that meet changes"], "method": "Plane-wave PAW r²SCAN, at a cutoff of 510 eV, with no spin–orbit coupling, zero-point energy or entropy. The periodic cell has 136 sites and one guest for every 0.72 nm² of the interface, 8.5 Å from its images. Its size is fixed, and its second interface, whose atoms are held, is 15.1 Å away across the CuAl2. The learned potential PET-MAD proposed forms at the interface from 53 starts. r²SCAN relaxed 10 of those forms, mostly the likeliest to be lowest. The perfect crystal, in a cell of 96 sites, was searched likewise. The potential also started the guest on the host's sites, with that atom pushed into a hole or onto the face, and in further holes. Forms that DFT found lower from those are included. Throughout, the perfect crystal included, the guest is an added atom. It may prefer another sort of site, which isn't compared here. A guest beside a vacancy wasn't tried, and a large one may lie lower there. Nor was it tried on the sites of the TiN or inside that, where it may lie lower. Relaxations ran to 0.015 eV/Å, looser than the program's default, on 5 k-points with a Gaussian smearing of 0.25 eV. Each energy is a single point on 35 k-points, at a smearing of 0.15 eV, with a search for lower electronic states, extrapolated to no smearing. In those the program solves a few k-points and interpolates to the rest, which isn't its default, and the search's trials take a coarser mesh. The other cells' meshes are about as dense. The other methods are such single points on r²SCAN's lowest structures, scaled to their own volume of CuAl2: PBEsol (480 eV, lengths × 1.0011) and RPBE (480 eV, lengths × 1.0199). Neighbours are an element's atoms up to 1.25 times as far as its nearest. A Bader charge is left out where the program warned that the basins are ill-defined. A segregation energy is a form's energy less that of the guest's lowest form in the perfect crystal, so a negative one means that the interface binds it. Whether the guest would dissolve or precipitate isn't tested.", "known_errors": "In our tests on 6 cases at interfaces, twice the area moved the lowest segregation energy by 0.04 eV on average (8% of the mean size, and at most 0.11 eV), and the change in the work of separation by 0.07 eV on average (8% of the mean size, and at most 0.18 eV). Harder searches on other potentials found a form over 0.05 eV lower, in the bulk or at the interface, in none of 20 random cases, and on the faces in 4 of 20. None of those tests had a compound wire or SiO2. An added guest in a conducting compound has many forms. ", "lab_check": "Too few measurements could be compared to pass or fail our segregation energies at interfaces. Against the only one, a loosely measured enthalpy at Al's interface with Al₂O₃, r²SCAN bound the guest too weakly, by 57% of the measured size.", "clean_interface": {"method": "r²SCAN", "surface_cells_of_wire_and_partner": [1, 4], "angle_between_their_shortest_lattice_vectors_deg": 0.0, "wire_strain_percent": 0, "partner_principal_strains_percent": [0.3, 0.3], "wire_thickness_A": 15.1, "partner_thickness_A": 8.5, "wire_atoms_in_a_full_layer": 12, "wire_atoms_added_at_the_interface": 0, "wires_outer_layers": [{"atoms": 8, "spacing_from_the_partners_first_layer_A": 2.02}, {"atoms": 4, "spacing_from_the_partners_first_layer_A": 3.23}], "pairs_across_the_interface": {"Al-N": {"shortest_A": 1.96, "within_2.3_A": {"pairs_per_nm2": 11.1, "mean_A": 1.96}}, "Al-Ti": {"shortest_A": 2.92, "within_3.37_A": {"pairs_per_nm2": 44.4, "mean_A": 2.97}}, "Cu-N": {"shortest_A": 3.82}, "Cu-Ti": {"shortest_A": 3.28, "within_3.5_A": {"pairs_per_nm2": 5.6, "mean_A": 3.28}}}, "work_of_separation_J_m2": 1.68, "work_of_adhesion_against_a_perfect_face_J_m2": 1.68, "work_of_parting_one_layer_within_the_wire_J_m2": 2.53, "found_by": "learned potentials' searches over translations and the number of the wire's formula units, with the lowest forms relaxed in r²SCAN. The orientation and termination were chosen, and the interface was kept sharp."}, "in_the_perfect_crystal": [{"form": "interstitial", "r²SCAN": {"nearest_site_of_the_clean_cell_A": 1.79, "guest_to_neighbours_A": {"Al": [1.95, 1.95, 1.96, 1.96]}, "guest_Voronoi_volume_A3": 10.8, "largest_move_of_the_host_A": 0.16, "guest_Bader_charge_e": -2.75}}], "at_the_interface": [{"form": "near a site of Cu, whose atom it has pushed into a hole, 1.1 Å from the plane", "such_places_per_nm2": 5.55, "r²SCAN": {"site_without_the_guest": {"neighbours": "8 Al at a mean 2.55 Å, 1 Cu at a mean 2.51 Å and 1 Ti at a mean 3.28 Å", "Voronoi_volume_A3": 13.1}, "guest_to_the_pushed_atom_A": 3.47, "guest_off_that_site_A": 1.11, "guest_to_neighbours_A": {"Al": [1.99, 1.99, 2.02, 2.03], "Ti": [2.17]}, "guest_Voronoi_volume_A3": 11.2, "largest_move_of_the_host_but_for_the_pushed_atom_A": 0.49, "guest_Bader_charge_e": -2.99, "segregation_energy_eV": -0.12}}, {"form": "interstitial, 1.2 Å from the plane", "such_places_per_nm2": 5.55, "r²SCAN": {"nearest_site_of_the_clean_cell_A": 2.04, "guest_to_neighbours_A": {"Al": [2.05, 2.05, 2.09, 2.14, 2.29], "Ti": [2.15]}, "guest_Voronoi_volume_A3": 9.8, "largest_move_of_the_host_A": 0.47, "guest_Bader_charge_e": -2.89, "segregation_energy_eV": 0.12}}, {"form": "interstitial, 1.7 Å from the plane", "such_places_per_nm2": 11.11, "r²SCAN": {"nearest_site_of_the_clean_cell_A": 1.91, "guest_to_neighbours_A": {"Al": [2.11, 2.11, 2.12, 2.15, 2.26], "Ti": [2.77], "Cu": [2.89, 2.91, 3.4, 3.4]}, "guest_Voronoi_volume_A3": 11.1, "largest_move_of_the_host_A": 0.54, "guest_Bader_charge_e": -2.89, "segregation_energy_eV": 0.27}}, {"form": "interstitial, 1.0 Å from the plane", "such_places_per_nm2": 5.55, "r²SCAN": {"nearest_site_of_the_clean_cell_A": 1.25, "guest_to_neighbours_A": {"Cu": [1.87], "Ti": [2.05], "Al": [2.05, 2.05, 2.05, 2.05]}, "guest_Voronoi_volume_A3": 8.3, "largest_move_of_the_host_A": 0.62, "guest_Bader_charge_e": -2.95, "segregation_energy_eV": 0.67}}, {"form": "interstitial, 0.2 Å from the plane", "such_places_per_nm2": 22.22, "r²SCAN": {"nearest_site_of_the_clean_cell_A": 1.0, "guest_to_neighbours_A": {"N": [1.41]}, "guest_Voronoi_volume_A3": 10.6, "largest_move_of_the_host_A": 1.05, "guest_Bader_charge_e": -1.14, "segregation_energy_eV": 1.59}}], "lowest_form": {"segregation_energy_eV": {"r²SCAN": -0.12, "PBEsol": -0.09, "RPBE": -0.08}, "agreement": "The methods agree on the sign. In r²SCAN, PBEsol and RPBE the interface binds the guest. They span 0.04 eV, or 33% of the largest."}, "cohesion": {"method": "The cell is parted between its two materials by 13 Å of vacuum, with a dipole correction, and relaxed. The change in the work of separation is the guest's energy on the faces less that in its lowest form at the interface (Rice and Wang's measure), so a positive one strengthens it and a negative one embrittles it. This is ideal brittle parting, with no plasticity, and it matters only as far as the guest gathers there. r²SCAN relaxed 7 of the potential's forms on the faces. The two materials stay joined at the cell's second interface.", "lab_check": "This sort missed its lab check, of the sign of a guest's effect on adhesion. With the guest in the lowest form that counted on either face, r²SCAN (in some cases r²SCAN+rVV10) had the right sign in 12 of 13 cases where it lowers a measured adhesion, and in 6 of 11 where it raises one (3 of 11 before we found values on oxides' faces unsound, and stopped counting them). With the guest kept on the wire's face those were 9 of 13 and 9 of 11. Most of the measurements are loose, and a bare face can be far more reactive than a real one.", "with_the_guest_on_the_face_of_the_wire": {"form": "added, 0.8 Å beyond the outermost plane of the face of CuAl2", "r²SCAN": {"guest_to_neighbours_A": {"Cu": [2.03], "Al": [2.05, 2.05, 2.05, 2.05]}, "largest_move_of_the_host_A": 0.49, "guest_Bader_charge_e": -2.73, "change_in_work_function_eV": 0.12, "segregation_energy_eV": -0.04}, "change_in_work_of_separation_eV_per_guest": {"r²SCAN": 0.07, "PBEsol": 0.03, "RPBE": 0.05}, "at_this_coverage": {"r²SCAN": {"J_m2": 0.02, "percent_of_the_clean_work": 0.9}}, "agreement": "In r²SCAN it raises the work of separation of the interface. In PBEsol and RPBE the value is within 0.05 eV of zero. They span 0.04 eV, or 57% of the largest."}, "with_the_guest_on_the_face_of_the_other_material": {"form": "added, 1.1 Å beyond the outermost plane of the face of TiN", "r²SCAN": {"guest_to_neighbours_A": {"N": [1.31]}, "largest_move_of_the_host_A": 0.2, "guest_Bader_charge_e": -0.12, "change_in_work_function_eV": 0.83, "segregation_energy_eV": 1.0}, "change_in_work_of_separation_eV_per_guest": {"r²SCAN": 1.12, "PBEsol": 1.02, "RPBE": 1.0}, "at_this_coverage": {"r²SCAN": {"J_m2": 0.25, "percent_of_the_clean_work": 14.8}}, "agreement": "The methods agree on the sign. In r²SCAN, PBEsol and RPBE it raises the work of this parting, which isn't the easiest. They span 0.12 eV, or 11% of the largest."}}, "structure": {"about": "The lowest form at the interface, relaxed in r²SCAN, in Å, from the guest outwards. The interface is normal to z.", "cell": [[6.001, 6.001, 0.0], [-6.001, 6.001, 0.0], [0.0, 0.0, 23.593]], "atoms": "C 0.00 0.00 0.00; Al 1.38 1.43 0.10; Al 1.41 -1.40 0.11; Al -1.40 -1.45 0.03; Al -1.52 1.34 -0.01; Ti -0.12 0.01 2.17; N 1.41 -1.49 2.09; N 1.40 1.50 2.10; N -1.62 1.50 2.00; N -1.61 -1.50 2.03; Al 0.85 -1.97 -2.62; Al 1.98 1.05 -2.64; Cu -3.38 -0.18 -0.76; Al -2.12 -0.84 -2.72; Al -0.97 2.22 -2.64; Ti 2.91 0.01 2.20; Cu -0.08 0.11 -3.69; Ti -0.12 -2.99 2.19; Ti -0.14 2.98 2.20; Ti -3.12 0.00 2.11; N -0.10 0.01 4.25; Cu 2.93 -2.94 -1.14; Cu 2.90 3.04 -1.11; Al 1.11 4.21 0.15; Al 1.22 -4.25 0.07; Al 4.32 1.45 0.10; Al 4.38 -1.48 0.12; Al 3.84 -0.87 -2.51; Ti 1.39 -1.48 4.21; Ti 1.39 1.50 4.22; Al -1.05 -3.84 -2.49; Ti 2.90 -3.02 2.19; Ti 2.90 3.02 2.20; Ti -1.61 -1.49 4.20; Ti -1.61 1.50 4.20; Al 0.95 4.10 -2.57; Al -4.09 1.12 -2.65; N 4.38 -1.50 2.09; N 4.39 1.52 2.07; N 1.39 -4.49 2.04; N 2.89 0.01 4.24; N 1.38 4.49 2.08; N -0.10 -2.99 4.23; N -0.11 3.01 4.24; N -3.11 0.01 4.20; Al 1.95 -0.87 -4.92; Al -1.04 -1.96 -4.94; Al 0.87 2.13 -4.93; Al -2.12 1.06 -4.90; Cu 2.92 -2.89 -3.68; Cu -3.07 -2.90 -3.69; N 2.89 -2.99 4.22; N 2.89 3.01 4.23; Cu 5.93 0.02 -1.11; Cu -0.10 0.08 -6.11; Ti 4.39 -1.49 4.21; Ti 4.39 1.51 4.20; Ti 5.90 0.01 2.19; Ti 1.39 -4.49 4.19; Al 0.85 -3.84 -4.92; Al 3.85 1.05 -4.87; Ti 1.39 4.51 4.20; Ti -0.11 0.01 6.33; Al -4.03 -0.86 -4.91; Al -1.05 4.04 -4.88; N 1.39 -1.49 6.37; N 1.40 1.51 6.37; N -1.61 -1.48 6.36; N -1.61 1.51 6.36; Cu 5.89 0.11 -3.65; Ti 2.90 0.01 6.33; Ti -0.10 -2.99 6.32; Ti -0.11 3.01 6.32; Ti -3.11 0.01 6.32; N 5.89 0.01 4.22; Cu 2.91 -2.92 -6.10; Cu 2.91 3.07 -6.11; Ti 2.89 -2.99 6.32; Ti 2.89 3.02 6.32; Al 0.87 -1.97 -7.31; Al 1.94 1.03 -7.31; Al -2.14 -0.90 -7.32; Al -1.06 2.10 -7.32; N 4.39 -1.48 6.36; N 4.40 1.52 6.36; N 1.40 -4.49 6.36; N 1.39 4.51 6.36; Al 3.86 -0.90 -7.29; Al -1.06 -3.90 -7.30; Al 0.86 4.02 -7.28; Al -4.06 1.03 -7.28; N -0.11 0.02 8.42; Cu 5.89 0.08 -6.06; Cu -0.10 0.05 -8.49; Ti 5.90 0.01 6.32; Ti 1.39 -1.49 8.43; Ti 1.40 1.51 8.43; Ti -1.61 -1.47 8.43; Ti -1.60 1.53 8.43; N 2.90 0.02 8.40; N -0.11 -2.98 8.40; N -0.11 3.02 8.40; N -3.11 0.02 8.40; N 2.90 -2.98 8.42; N 2.90 3.02 8.42; Cu 2.90 -2.95 -8.49; Cu 2.90 3.05 -8.50; Ti 4.39 -1.47 8.43; Ti 4.40 1.53 8.43; Ti 1.40 -4.49 8.43; Ti 1.39 4.51 8.43; Al 1.95 -0.92 -9.70; Al -1.05 -2.01 -9.69; Al 0.85 2.09 -9.70; Al -2.15 0.99 -9.68; N 5.90 0.02 8.42; Cu 5.90 0.05 -8.46; Cu -0.11 0.02 10.33; Al 3.85 0.99 -9.68; Al 0.85 -3.92 -9.69; Al -1.06 4.00 -9.68; Al -4.06 -0.92 -9.68; Cu -0.11 0.03 -10.87; Cu 2.90 -2.98 10.33; Cu 2.90 3.02 10.33; Cu 2.90 -2.97 -10.87; Cu 2.90 3.03 -10.87; Al 1.90 1.01 11.53; Al 0.89 -1.99 11.53; Al -1.10 2.02 11.53; Al -2.11 -0.98 11.53; Cu 5.90 0.02 10.33; Al 3.89 -0.98 11.53; Al 0.89 4.01 11.53; Al -1.10 -3.98 11.53; Al -4.10 1.01 11.53; Cu 5.89 0.03 -10.85"}, "run_times": ["relaxations with the learned potential PET-MAD, which propose the guest's sites, 4 runs (96 to 136 atoms): 206 to 288 s each on 16 vCPUs (AMD EPYC).", "r²SCAN relaxation, 41 runs (96 to 137 atoms): 94 to 751 s each on 8 vCPUs (AMD EPYC, Intel Xeon).", "r²SCAN single point, with a search for lower electronic states, in the DFT code, 2 runs (96 to 97 atoms): 359 to 502 s each on 8 vCPUs (AMD EPYC).", "PBEsol stresses of the perfect crystal, for its lattice, in the DFT code (6 atoms): 51 s on 16 vCPUs (AMD EPYC).", "PBEsol single point, with a search for lower electronic states, in the DFT code, 2 runs (96 to 97 atoms): 132 to 186 s each on 8 vCPUs (AMD EPYC, Intel Xeon).", "RPBE stresses of the perfect crystal, for its lattice, in the DFT code (6 atoms): 49 s on 16 vCPUs (AMD EPYC).", "RPBE single point, with a search for lower electronic states, in the DFT code, 2 runs (96 to 97 atoms): 235 to 347 s each on 8 vCPUs (AMD EPYC, Intel Xeon).", "r²SCAN single point, with a search for lower electronic states, in the DFT code (136 atoms): 794 s on 16 vCPUs (AMD EPYC).", "r²SCAN single point, with a search for lower electronic states, in the DFT code, 2 runs (137 atoms): 41 to 59 s each on one H100.", "r²SCAN single point, with a search for lower electronic states, in the DFT code, 7 runs (136 to 137 atoms): 34 to 50 s each on one H200.", "PBEsol single point, with a search for lower electronic states, in the DFT code, 2 runs (137 atoms): 23 to 30 s each on one H100.", "PBEsol single point, with a search for lower electronic states, in the DFT code (136 atoms): 371 s on 16 vCPUs (AMD EPYC).", "RPBE single point, with a search for lower electronic states, in the DFT code, 2 runs (137 atoms): 21 to 28 s each on one H100.", "RPBE single point, with a search for lower electronic states, in the DFT code (136 atoms): 401 s on 16 vCPUs (AMD EPYC).", "PBEsol single point, with a search for lower electronic states, in the DFT code, 3 runs (136 to 137 atoms): 27 to 28 s each on one H200.", "RPBE single point, with a search for lower electronic states, in the DFT code, 3 runs (136 to 137 atoms): 24 to 26 s each on one H200."]}